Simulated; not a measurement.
{"formula": "Mg2Ti3O8", "space_group": "P6_3mc", "property": "vacancy", "of": {"defect": "Ti vacancy", "charge": 0}, "method": {"name": "r²SCAN supercell, relaxed in a fixed cell", "program": "dft", "known_error": "In 25 pure metals the vacancy's energy was 0.3 eV from the measured one on average and up to 1.1 eV off, and five vacancies other than O's in compounds with a gap were 0.2 to 1.1 eV too low; no alloy or metallic compound was checked, and of magnetic compounds only two oxides, whose O vacancies were 0.3 and 0.9 eV too high."}, "notes": ["It is in a supercell of 78 atoms that repeats every 10.2 Å.", "In the compound the chemical potential of Ti is at most its element's, and wherever it is lower, the vacancy costs less by as much.", "Only the neutral defect was calculated, though in a crystal with a gap a charged one may cost less.", "The remaining notes are on the crystal's structure and ground state.", "In a wide-gap oxide of Ti, V, Nb, Ta, Mo or W, the gap in r²SCAN is typically 0 to 15% below the measured edge of absorption, by our tests."], "caution": "Some of these results are doubtful; see the notes after them.", "structure": {"cell": {"a": 5.915, "c": 9.341}, "sites": [["Mg", "2b", "1/3", "2/3", 0], ["Mg", "2b", "1/3", "2/3", 0.3931], ["Ti", "6c", 0.1628, 0.8372, 0.6726], ["O", "2a", 0, 0, 0.0649], ["O", "2b", "1/3", "2/3", 0.7856], ["O", "6c", 0.1634, 0.8366, 0.2713], ["O", "6c", 0.4811, 0.5189, 0.5503]], "relaxed_in": "r²SCAN", "starting_structure": "a calculated one from the Materials Project"}, "values": {"formation_energy_with_its_atom_put_in_its_element_eV": 12.92, "the_same_with_no_atom_moved_eV": 16.56, "element_as": "ω-Ti (space group P6/mmm, lower in r²SCAN than its usual form)", "change_of_net_moment_muB": 2.0}, "ground_state": {"method": "r²SCAN", "program": "dft", "energy_above_hull_meV_per_atom": 48, "magnetic_order": "none"}, "notes_on_the_results": {"notes": ["Those differ slightly, which adds to the error of any difference between the runs, and can by itself fail a check.", "Relaxing moves the nearest atoms: 6 O by between 0.60 Å inwards and 0.23 Å outwards. That counts only the distance from the site, and the whole move is up to 1.64 Å. The distances that shorten by 0.4 Å or more, to under 3.6 Å, are 1 O–O from 2.90 to 1.22 Å, 1 O–Ti from 3.47 to 2.99 Å, 1 Mg–O from 3.65 to 2.87 Å, 1 O–Ti from 4.64 to 3.44 Å, 1 Mg–O from 4.63 to 3.21 Å, 1 O–O from 2.96 to 2.41 Å and 3 more, which may include new bonds.", "The crystal's gap in r²SCAN is 3.17 eV, and the vacancy leaves 1.0 empty states in it, about 1.2 eV above the valence band, and 1.0 empty states in it, about 1.8 eV above the valence band.", "Many real oxides, nitrides and halides trap a hole on one or two anions beside a cation's vacancy, and a functional without exact exchange tends to spread it. So such a vacancy's empty levels may lie much deeper in the gap, and nothing here shows that it is a shallow acceptor.", "The vacancy is set against the supercell relaxed without it, which lies 0.08 eV under the undistorted crystal. A learned potential (PET-OMat) gave DFT its first guess. It also pushed the atoms around this vacancy to look for other minima, and the lowest that it reached in that way led DFT to the form that counts. Such a search can miss a still lower one. Ten further starting structures for DFT had a new bond or two between the vacancy's anions, or one anion moved into the empty site. Those gave no clearly lower form. Also relaxed: the same site from a starting structure with bonded anions, 0.36 eV higher (its largest move is O's 1.45 Å, its shortest new contact is O–O at 1.44 Å and its highest filled level lies about 0.5 eV above the valence band); the same site from a starting structure with an anion in the empty site, 0.79 eV higher (its largest move is O's 1.68 Å, its shortest new contact is O–O at 1.43 Å and its highest filled level lies about 0.7 eV above the valence band); the same site from a starting structure with an anion in the empty site, 0.89 eV higher (its largest move is O's 1.58 Å, its shortest new contact is O–O at 1.45 Å and its highest filled level lies about 0.7 eV above the valence band); the same site from a starting structure with bonded anions, 0.98 eV higher; the same site from a starting structure with an anion in the empty site, 1.70 eV higher; the same site from a starting structure with bonded anions, 1.75 eV higher; the same site from a starting structure with bonded anions, 1.88 eV higher; the same site from a starting structure with bonded anions, 2.31 eV higher; the same site from the undistorted crystal, 2.31 eV higher; the same site from a starting structure with bonded anions, 2.87 eV higher.", "The remaining notes are on the crystal's structure and ground state.", "Learned potentials relaxed some other structures of this formula and put them higher, and DFT didn't calculate them, so one may still be lower."]}, "run_times": {"this_property": ["The learned potential PET-OMat, relaxations of a supercell with a vacancy (77 atoms, 1 defect position): 78 s on 16 vCPUs (AMD EPYC).", "r²SCAN relaxation in a fixed cell, 15 runs (2×2×2 k-mesh): from 26 s (78 atoms, 7 steps) to 2.2 min (77 atoms, spin-polarised, 12 steps) on 16 vCPUs (AMD EPYC), summing to 17 min.", "r²SCAN single point, 27 runs: from 22 s (77 atoms, 2×2×2 k-mesh, spin-polarised) to 88 s (77 atoms, 25 k-points, spin-polarised) on 16 vCPUs (AMD EPYC), summing to 16 min.", "r²SCAN single point, 2 runs (26 atoms): 6 s (24 k-points) and 13 s (75 k-points) on 4 vCPUs (Intel Xeon 6975P-C).", "r²SCAN single point, 2 runs (77 atoms, 2×2×2 k-mesh, spin-polarised): 2.3 to 2.7 min each on 16 vCPUs (AMD EPYC).", "Together these used 10 vCPU-hours.", "Its runs, timed or not, include those on the perfect crystal, but not any shared ones behind its element's energy."]}}